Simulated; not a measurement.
{"formula": "TlCo2Se2", "space_group": "I4/mmm", "property": "altermagnetism and spin splitting", "method": {"name": "r²SCAN", "program": "dft", "known_error": "Its classing of a given order agreed with a second analysis for all 137 antiferromagnets in our tests, so it is as sure as the calculated order and structure."}, "notes": ["These values belong to the calculated collinear order, which may well not be the real one, and another order would have others.", "The values leave out spin–orbit coupling.", "The remaining notes are on the crystal's structure and ground state.", "r²SCAN's large moments can open a gap in a chalcogenide or pnictide of Fe, Co or Ni that is really a metal, as FeSe is, though a real gap may also be over twice as wide.", "r²SCAN can choose the wrong magnetic order, or give one to a crystal that really has none.", "r²SCAN puts the magnetic metals Cr, Fe and Co too low in energy beside many of their compounds, so this crystal's energy above the hull may be too high."], "caution": "The crystal's structure or ground state is in some doubt; see the notes after the results.", "structure": {"cell": {"a": 3.776, "c": 14.705}, "sites": [["Tl", "2a", 0, 0, 0], ["Co", "4d", 0, 0.5, 0.25], ["Se", "4e", 0, 0, 0.3539]], "relaxed_in": "r²SCAN", "starting_structure": "a measured one from the Crystallography Open Database"}, "values": {"is_altermagnet": false, "largest_spin_moment_within_a_sphere_μB": 2.01}, "measured": ["Measured: ordered moment 0.46 μB (for Co, incommensurate helical structure, moments in ab-plane, neutron diffraction)."], "ground_state": {"method": "r²SCAN", "program": "dft", "energy_above_hull_meV_per_atom": 46, "magnetic_order": "antiferromagnetic"}, "notes_on_the_results": {"notes": ["In the calculated order, spins are opposed in 1/4 of the Co–Co pairs at 2.67 Å and in half at 3.78 Å. The real crystal's pattern can be another.", "It isn't an altermagnet, since a translation takes one spin's atoms to the other's, which makes the two spins' bands the same at every k-point. None of the orders that were searched is one.", "The remaining notes are on the crystal's structure and ground state.", "Its volume ends 6% larger and its cell's c ends 9% longer than in the measured structure from which it began, which is beyond the usual error.", "In its magnetic order, a distortion shifts atoms by up to 0.08 Å, which is averaged out in the structure that is given."]}}